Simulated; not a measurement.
{"formula": "CsIn3", "space_group": "I-4m2", "property": "band gap under pressure", "method": {"name": "r²SCAN, from cells of slightly less and more volume with the shape and atoms relaxed, at 0 K", "program": "dft", "known_error": "In our tests of r²SCAN on nine mostly stiff crystals without moments, the gap's dE/d ln V was on average 1.0 eV from the measured one and its dE/dP 7 meV per GPa, though a soft crystal's error per GPa can be many times that."}, "caution": "The crystal's structure or ground state is in some doubt; see the notes after the results.", "values": {"gap_slope_with_pressure_meV_per_GPa": 64.5, "gap_slope_with_log_volume_eV": -1.63, "least_direct_gap_slope_with_log_volume_eV": -1.95, "hydrostatic_bulk_modulus_GPa": 25.4}, "structure": {"cell": {"a": 7.128, "c": 16.921}, "sites": [["Cs", "2a", 0, 0, 0], ["Cs", "4f", 0, 0.5, 0.1271], ["In", "2b", 0, 0, 0.5], ["In", "8i", 0.2068, 0, 0.221], ["In", "8i", 0.3035, 0, 0.3911]], "relaxed_in": "r²SCAN", "starting_structure": "a measured one from the Crystallography Open Database"}, "ground_state": {"method": "r²SCAN", "program": "dft", "energy_above_hull_meV_per_atom": 0, "band_gap_eV": 0.15, "magnetic_order": "none"}, "notes_on_the_results": {"notes": ["With 1% less and more volume (steps of 0.01 in ln V), and the shape and atoms relaxed, the pressure changes by +0.26 and −0.25 GPa, which is a bulk modulus of 25.4 GPa. Each 1% of volume changes a by 0.35% and c by 0.30%.", "The r²SCAN gap changes by +17 meV when squeezed and by −16 meV when stretched, so dE/d ln V is −1.63 eV and dE/dP is 64.5 meV per GPa.", "The least direct gap changes by +20 meV when squeezed and by −19 meV when stretched, so its dE/d ln V is −1.95 eV and its dE/dP is 76.8 meV per GPa.", "The remaining notes are on the crystal's structure and ground state.", "In r²SCAN, a gap as narrow as this crystal's is often half the real one, or less."]}, "run_times": {"this_property": ["r²SCAN relaxation in a fixed cell, 5 runs (12 atoms, 147 k-points): from 10 s (1 step) to 19 s (4 steps) on 16 vCPUs (AMD EPYC), summing to 78 s.", "r²SCAN single point with band energies, 3 runs (12 atoms, 75 k-points, bands at 37 k-points): 12 to 15 s each on 16 vCPUs (AMD EPYC), summing to 40 s.", "Together these used 31 vCPU-minutes."]}}